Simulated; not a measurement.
{"formula": "Ti9InGa2", "space_group": "P4/mmm", "property": "Bader charges", "method": {"name": "r²SCAN, with Bader's analysis of the density", "program": "our DFT code", "known_error": "In our tests on over 100 crystals, our DFT code's and VASP's mean charges of an element differed by 0.01 e in the median, and by about 0.3 e at most, in perchlorates, where our DFT code's match a calculation with all the electrons."}, "notes": ["Sites are numbered by element in the order of the structure's list, and are given only where an element's atoms differ by 0.05 e or more.", "A Bader charge is not an oxidation state: in a salt it's usually smaller, and in an alloy it also counts how the atoms share the space.", "Our own script averages the atoms' charges, and gives any maximum of the density on a bond between two like atoms of a non-metal or metalloid to those atoms.", "Electrons between the atoms, as in an electride, count as an atom's unless the density has a maximum there.", "The remaining notes are on the crystal's structure and ground state.", "r²SCAN can give a metal moments that are too large, or that the real one lacks, and can choose the wrong order."], "caution": "The crystal's structure or ground state is in some doubt; see the notes after the results.", "values": {"mean_charges_e": {"Ti": 0.56, "In": -1.63, "Ga": -1.69}, "charges_of_unlike_sites_e": {"Ti1": 0.64, "Ti2": 0.56, "Ti3": 0.52, "Ti4": 0.55}, "mean_basin_volumes_Å3": {"Ti": 14.3, "In": 26.6, "Ga": 23.2}}, "structure": {"cell": {"a": 4.088, "c": 12.083}, "sites": [["Ti", "1a", 0, 0, 0], ["Ti", "2e", 0, 0.5, 0.5], ["Ti", "2g", 0, 0, 0.338], ["Ti", "4i", 0, 0.5, 0.1757], ["In", "1c", 0.5, 0.5, 0], ["Ga", "2h", 0.5, 0.5, 0.3369]], "relaxed_in": "r²SCAN", "starting_structure": "a calculated one from the Alexandria database"}, "ground_state": {"method": "r²SCAN", "program": "our DFT code", "energy_above_hull_meV_per_atom": 19, "magnetic_order": "antiferromagnetic", "kind_of_order_is_decided_in_this_method": false}, "notes_on_the_results": {"notes": ["The remaining notes are on the crystal's structure and ground state.", "The magnetic order is undecided, since the lowest states are too close to rank with confidence."]}, "run_times": {"this_property": ["Our DFT code, r²SCAN single point with Bader charges (24 atoms, 242 k-points, spin-polarised): 89 s on 16 vCPUs (AMD EPYC)."]}}